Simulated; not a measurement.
{"fragment": "cyclo[CH(O)CHCHCHCH]", "formula": "C5H5O", "face": "Ru(0001)", "about": "Part of a network of reactions for the thermal atomic layer deposition of Ru on itself. The slab was cut from the crystal at rev-vdW-DF2's lattice (a = 2.711, c = 4.276 Å), and is 6.4 Å thick, with its lowest 50% of atoms held. In rev-vdW-DF2's tests of this slab with Cl, CO and an adatom, a finer k-mesh than the energies' moved an energy of adsorption by up to 0.01 eV (0.5%), a wider cell (where the site was the same) by 0.01 eV (0.6%), and more held layers by 0.07 eV (3.3%), where the percentages are of those energies' mean size.", "method": "Plane-wave PAW DFT. rev-vdW-DF2 made the structures and vibrations, from starts that learned potentials proposed, and r²SCAN+rVV10, optB88-vdW and RPBE are single points on those structures. optB88-vdW is close kin to rev-vdW-DF2, so their agreement shows little, and RPBE has no dispersion, so it binds large fragments too weakly. A star marks what is adsorbed. Each fragment is alone in its cell on a clean face, where a film that grows is crowded and rough. Energies are electronic, with no zero-point energy unless they say so. The slab is Ru64, with its lowest 32 atoms held, in a cell of 1.02 nm² by 22.5 Å, with a dipole correction. Its k-mesh is 2×2 shifted for structures and 3×3 shifted for energies, which are extrapolated from a Gaussian smearing of 0.2 eV. Each energy had a search for lower electronic states. rev-vdW-DF2's also tested for a magnet, and the other methods have spin only where it found one. Free molecules and solids were relaxed in rev-vdW-DF2 too, in cells and meshes of their own, and each method has one cutoff for them and the slab. Atoms count as bonded within 1.22 times the sum of their covalent radii plus 0.1 Å, and hollows of different stacking aren't told apart. Wavenumbers are with the slab held still, so by the reduced mass the stretch of a bond to one of its atoms is too low, by up to about half where that atom is much the lighter.", "search": "The learned potential PET-MAD relaxed 64 starts, which were made by docking it at random sites. It then tried 32 changes to the lowest. Another learned potential relaxed 96 more starts. DFT relaxed 5 of the proposed structures.", "known_errors": ["Against 9 binding energies of H, O and small molecules on Ru, Rh and Ir, derived from measurements, the mean absolute error was 0.33 eV (29% of the mean size) in rev-vdW-DF2, 0.49 (43%) in r²SCAN+rVV10, 0.33 (29%) in optB88-vdW and 0.29 (25%) in RPBE. In rev-vdW-DF2, all of them were too strong. RPBE's error is mostly that of NH₃ and two alkanes, which it binds too weakly or not at all. In rev-vdW-DF2, 7 differences between them of over 0.2 eV (0.61 on average) were 25% off, and 100% had the right sign. So rev-vdW-DF2 missed our pass mark (0.2 eV and 25%, with differences under 50% off and 85% right in sign). Trends between faces are barely tested. No measured case had a halogen, a precursor or a large ligand, or was on Mo or a compound.", "A random 75 early fragments were searched again, about three times as hard and from another seed. In rev-vdW-DF2 that found a state over 0.1 eV lower (3% of a mean formation energy) in 6 of them, by at most 0.8 eV. The larger ones among them had had about 50 to 65 starts on PET-MAD, where later ones have 112."], "first_starts_that_became_something_else_on_PET-MAD": {"cyclo[C(O)CHCHCHCH]* + H*": 13, "CHCHCHCHCO* + H*": 3, "cyclo[CCHCH(O)CHCH]* + H*": 2, "[CH]1[CH][CH]2[O][CH]2[CH]1*": 2, "others": 3}, "formation_energy_eV": {"reaction": "H2O(g) + 5 CH4(g) → cyclo[CH(O)CHCHCHCH]* + 8.5 H2(g)", "rev-vdW-DF2": 4.41, "r²SCAN+rVV10": 4.92, "optB88-vdW": 4.48, "RPBE": 6.7, "range": "2.29 eV, 45% of their mean size (0.51 eV without RPBE)", "signs": "agree"}, "in_rev-vdW-DF2": {"bonded": "O to 1 Ru; C to 1 Ru (×3); C to 2 Ru", "bonds_to_the_slab_Å": {"O1–Ru(s)": [1.97], "C4–Ru(s)": [2.16], "C6–Ru(s)": [2.33], "C8–Ru(s)": [2.37, 2.51], "C10–Ru(s)": [2.15]}, "own_bonds_Å": {"O1–C2": 1.41, "C2–C4": 1.53, "C4–C6": 1.44, "C6–C8": 1.48, "C2–C10": 1.53, "C8–C10": 1.45}, "bader_charge_e": -0.77, "bader_charges_e": {"O1": -0.96, "C2": 0.56, "C4": -0.13, "C6": -0.16, "C8": -0.17, "C10": -0.13}, "work_function_eV": {"clean": 5.3, "with_it": 4.6}, "d_band_centre_of_the_bonded_atoms_when_clean_eV": -1.46, "largest_move_of_a_slab_atom_Å": 0.1, "wavenumbers_cm-1": "73 111 113 268 327 389 404 460 544 562 705 708 784 795 832 885 913 941 945 1007 1028 1034 1178 1223 1253 1258 1290 1317 2817 3042 3049 3058 3063", "poses_and_their_eV_above_it_on_the_structures_mesh": [["O to 1 Ru; C to 1 Ru (×3); C to 2 Ru", 0.0], ["O to 1 Ru; C to 1 Ru (×4)", 0.05], ["O to 2 Ru; C to 1 Ru (×4)", 0.1], ["O to 2 Ru; C to 1 Ru (×3); C to 2 Ru", 0.12]], "structure_Å": "O1 0.00 0.00 1.98; C2 -1.08 0.66 2.59; H3 -0.93 0.56 3.69; C4 -1.21 2.14 2.22; H5 -0.52 2.85 2.70; C6 -2.61 2.46 2.09; H7 -3.04 3.41 2.43; C8 -3.38 1.21 2.08; H9 -4.42 1.16 2.43; C10 -2.46 0.10 2.22; H11 -2.79 -0.82 2.71; Ru(s) -0.04 0.06 0.01; Ru(s) -1.40 2.44 0.09; Ru(s) -2.78 0.07 0.09; Ru(s) -4.11 2.42 0.00"}, "run_times": ["a search for a fragment's poses with the learned potential PET-MAD (75 atoms): 226 s on 16 vCPUs (AMD EPYC).", "relaxations with a learned potential, and not DFT (75 atoms): 27 s on one shared H100.", "rev-vdW-DF2 relaxation of a slab, 6 runs (64 to 75 atoms): 29 to 183 s each on 16 vCPUs (AMD EPYC).", "rev-vdW-DF2 single point on a slab, with a search for lower electronic states, 4 runs (64 to 75 atoms): 16 to 310 s each on 16 vCPUs (AMD EPYC).", "r²SCAN+rVV10 single point on a slab, with a search for lower electronic states, 2 runs (64 to 75 atoms): 127 to 130 s each on 16 vCPUs (AMD EPYC).", "optB88-vdW single point on a slab, with a search for lower electronic states, 2 runs (64 to 75 atoms): 32 to 42 s each on 16 vCPUs (AMD EPYC).", "RPBE single point on a slab, with a search for lower electronic states, 2 runs (64 to 75 atoms): 24 to 32 s each on 16 vCPUs (AMD EPYC).", "rev-vdW-DF2 force constants of an adsorbate by finite differences in the DFT code, 2 runs (75 atoms): 357 to 425 s each on 16 vCPUs (AMD EPYC)."]}